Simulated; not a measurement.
{"formula": "NbTeSe4", "space_group": "C2/c", "property": "electric field gradients and quadrupole couplings", "method": {"name": "r²SCAN+rVV10", "program": "our DFT code", "known_error": "In our tests on 74 crystals, 83 quadrupole couplings of various elements lay typically 10% from the measured ones, and within 25% four times in five, though small ones can be far off."}, "notes": ["The gradients are for atoms at rest. Vzz is the tensor's principal value of largest size. A coupling is the size of eQVzz/h, for the isotope's tabulated quadrupole moment Q (Stone, IAEA, INDC(NDS)-0833, 2021). A site's number counts its element's sites in the structure's order.", "Spin–orbit coupling is left out, which can move the gradients at and beside Te. In our tests it moved some heavy elements' by next to nothing, and Bi's in Bi₂Se₃ by over half."], "caution": "Some of these results are doubtful; see the notes after them.", "structure": {"cell": {"a": 9.019, "b": 11.196, "c": 6.347, "beta": 109.49}, "sites": [["Nb", "4e", 0, 0.0011, 0.25], ["Te", "4e", 0, 0.4694, 0.25], ["Se", "8f", 0.0681, 0.1799, 0.5327], ["Se", "8f", 0.2164, 0.1009, 0.1034]], "relaxed_in": "r²SCAN+rVV10", "starting_structure": "a calculated one from the Alexandria database"}, "values": {"sites": {"Nb": {"Vzz_1e21_V_per_m2": -4.41, "asymmetry": 0.14, "Vzz_axis": "along b", "isotope": "93Nb", "quadrupole_coupling_size_MHz": 34.1, "highest_NQR_line_MHz": 5.67}, "Te": {"Vzz_1e21_V_per_m2": 31.9, "asymmetry": 0.64}, "Se1": {"Vzz_1e21_V_per_m2": 16.2, "asymmetry": 0.29}, "Se2": {"Vzz_1e21_V_per_m2": 44.1, "asymmetry": 0.06}}}, "ground_state": {"method": "r²SCAN+rVV10", "program": "our DFT code", "energy_above_hull_meV_per_atom": 70, "magnetic_order": "none"}, "repeats": [{"of": "a calculation of field gradients", "report": ["Electric field gradients at Nb, by VASP in r²SCAN+rVV10, for the crystal at rest. Vzz is the tensor's principal value of largest size, in 10²¹ V/m², and η its asymmetry. C_Q is the size of eQVzz/h, for ⁹³Nb, which has spin 9/2 and Q = −320 mb. Every atom is held where it was in our DFT code's calculation of the field gradients.", "Nb: Vzz = −4.48 along b and η = 0.27, so ⁹³Nb has C_Q = 34.7 MHz and its highest NQR line at 5.75 MHz.", "Vzz at other sites: Te +31.3, Se1 +15.6, Se2 +42.8.", "Spin–orbit coupling is left out, which can move the gradients at and beside Te.", "In our tests in r²SCAN, gradients of over 10²¹ V/m² differed between the two codes by 2.5% in the median, and by 14% or more at one site in ten.", "The number of sites follows from the structure, which the repeat holds, so it isn't checked."]}], "notes_on_the_results": {"notes": ["By Löwdin's projections, Nb's d orbitals hold 4.09 electrons, and dxy + dx²−y² − (dxz + dyz)/2 − dz² is −0.04, with z along the axis of Vzz. These counts move charge from anions to cations, so they compare only between sites with like neighbours, and to about 0.03 electron. A positive imbalance makes Vzz more positive, but uneven p orbitals, which aren't counted, often outweigh it.", "At Te, Se1 and Se2, a coarser mesh of k-points may change the gradient by up to a quarter, or by 0.04 × 10²¹ V/m² where it is small."]}, "run_times": {"this_property": ["Our DFT code, r²SCAN+rVV10 single point with electric field gradients, 2 runs (12 atoms): 21 s (324 k-points) and 31 s (648 k-points) on 16 vCPUs (AMD EPYC).", "Our DFT code, r²SCAN+rVV10 single point (12 atoms, 288 k-points): 25 s on 16 vCPUs (AMD EPYC).", "Together these used 21 vCPU-minutes."]}}